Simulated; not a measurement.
{"formula": "GdNiBi", "space_group": "F-43m", "property": "Mössbauer parameters", "of": {"nucleus": "155Gd"}, "method": {"name": "r²SCAN", "program": "dft", "known_error": "In our tests its isomer shifts missed 17 measured ones by 0.02 mm/s on average, of a range of 0.7."}, "notes": ["The parameters are for atoms at rest. Velocities are for the γ ray of 86.5 keV. The coupling is eQVzz, for the ground level's tabulated quadrupole moment Q of +1270 mb (Stone, IAEA, INDC(NDS)-0833, 2021).", "The isomer shift is against a source in SmPd₃, from the density at the nucleus by a straight line that is fitted to the measured shifts of 17 sites. Thirteen of those sites are in closely related silicides, and none is in an oxide. In our tests on three metals, Vzz was 0.4 to 1.6 times the measured one.", "Spin–orbit coupling is left out, which can move the gradients at and beside Gd and Bi. In our tests it moved some heavy elements' by next to nothing, and Bi's in Bi₂Se₃ by over half.", "The gradients are those of the magnetic state, whose order, uneven filling of the orbitals or slight distortion can give a site a gradient or an asymmetry that the structure's symmetry forbids.", "The remaining notes are on the crystal's structure and ground state.", "Without spin–orbit coupling, the gap in r²SCAN of a compound of Pb, Bi or Po can be far wider than the real one, as it is in PbTe and Bi₂Te₃.", "r²SCAN can choose the wrong magnetic order, or give one to a crystal that really has none."], "values": {"sites": {"Gd": {"isomer_shift_mm_per_s": 0.44, "quadrupole_coupling_mm_per_s": -0.01, "Vzz_1e21_V_per_m2": -0.032, "asymmetry": 0, "Vzz_axis": "along ⟨111⟩ (towards a neighbouring Ni)"}}}, "structure": {"cell": {"a": 6.491}, "sites": [["Gd", "4a", 0, 0, 0], ["Ni", "4c", 0.25, 0.25, 0.25], ["Bi", "4b", 0.5, 0.5, 0.5]], "relaxed_in": "r²SCAN", "starting_structure": "a calculated one from the Materials Project"}, "ground_state": {"method": "r²SCAN", "program": "dft", "energy_above_hull_meV_per_atom": 4, "magnetic_order": "antiferromagnetic"}, "notes_on_the_results": {"notes": ["No hyperfine field is given, since in our tests at Eu and Gd its contact part was 3 to 8 times the whole measured field.", "The structure's symmetry would allow no gradient at Gd, but the magnetic order, or a distortion too slight to be shown, breaks that symmetry."]}, "run_times": {"this_property": ["r²SCAN single point with electric field gradients (6 atoms, 256 k-points, spin-polarised): 24 s on 4 vCPUs (AMD EPYC)."]}}